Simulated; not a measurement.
{"formula": "TbScO3", "space_group": "Pnma", "property": "elastic stiffness", "method": {"name": "r²SCAN, from the stresses under strains of about 1% with the atoms relaxed, at 0 K", "program": "our DFT code", "known_error": "In our tests of r²SCAN on semiconductors and insulators without moments, the bulk modulus was typically 6% from the measured one (167 crystals), and the shear modulus 4%, mostly too high (57)."}, "notes": ["The constants are the independent ones, in Voigt's notation, with x along a and y in the plane of a and b.", "The first three moduli are a polycrystal's, as Hill's means of Reuss's and Voigt's bounds, and they give the sound speeds and the Debye temperature. The hydrostatic bulk modulus is a single crystal's, in the limit of zero pressure. The minimum conductivity is Cahill's estimate of what vibrations alone would carry in the same solid fully disordered, at high temperature, and isn't the crystal's.", "An elastically stable crystal can still have unstable vibrations.", "With 4f held in the core, any softening from those electrons' order or their response to a strain is left out. In our tests on 19 such crystals of trivalent lanthanides, eight of them elements, the bulk modulus was typically 4% from the measured one.", "The remaining notes are on the crystal's structure and ground state.", "Tb is calculated as trivalent, with its 4f electrons held in the core, so their moment and levels are left out. Its PAW file is pslibrary's, regenerated with an added f projector that was set by agreement with VASP.", "Tb's filled 4f level can really lie above the anions' bands, and narrow the gap greatly.", "The gap in r²SCAN is usually too narrow, unless a real 4f level lies inside it."], "caution": "The crystal's structure or ground state is in some doubt; see the notes after the results.", "values": {"bulk_modulus_GPa": 181, "shear_modulus_GPa": 90.1, "young_modulus_GPa": 232, "poisson_ratio": 0.29, "elastically_stable": true, "elastic_constants_GPa": {"C11": 347, "C12": 128, "C13": 132, "C22": 244, "C23": 116, "C33": 305, "C44": 85.3, "C55": 87.7, "C66": 109}, "density_g_per_cm3": 6.79, "hydrostatic_bulk_modulus_GPa": 178, "bulk_modulus_bounds_GPa": [178, 183], "shear_modulus_bounds_GPa": [89.2, 91.0], "universal_anisotropy_index": 0.13, "bulk_over_shear_modulus": 2.0, "young_moduli_along_x_y_z_GPa": [260, 179, 232], "linear_compressibilities_along_x_y_z_per_TPa": [1.26, 2.61, 1.74], "longitudinal_sound_speed_km_per_s": 6.65, "transverse_sound_speed_km_per_s": 3.64, "mean_sound_speed_km_per_s": 4.06, "debye_temperature_K": 524, "minimum_lattice_thermal_conductivity_W_per_m_K": 1.5}, "structure": {"cell": {"a": 5.726, "b": 7.915, "c": 5.434}, "sites": [["Tb", "4c", 0.063, 0.25, 0.4802], ["Sc", "4a", 0, 0, 0], ["O", "4c", 0.4464, 0.25, 0.627], ["O", "8d", 0.1945, 0.5664, 0.6919]], "relaxed_in": "r²SCAN", "starting_structure": "a measured one from the Crystallography Open Database"}, "ground_state": {"method": "r²SCAN", "program": "our DFT code", "energy_above_hull_meV_per_atom": 4, "magnetic_order_without_4f_moments": "none"}, "notes_on_the_results": {"notes": ["The remaining notes are on the crystal's structure and ground state.", "Only estimates put some other structures of this formula higher, so one may still be lower. They rest partly on a stored DFT result in VASP's r²SCAN, shifted by a fit to the scale of our DFT code's r²SCAN, and partly on a structure that a learned potential relaxed, and DFT didn't."]}, "run_times": {"this_property": ["Our DFT code, r²SCAN relaxation in a fixed cell for the elastic constants, 5 runs (20 atoms, 72 k-points): from 12 s to 17 s (both of those: 4 steps) on 16 vCPUs (AMD EPYC), summing to 73 s.", "Our DFT code, r²SCAN relaxation in a fixed cell for the elastic constants, 2 runs (20 atoms, 72 k-points, 4 steps): 39 to 60 s each on 4 vCPUs.", "Together these used 26 vCPU-minutes."]}}